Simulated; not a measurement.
{"formula": "La3Pd2In9", "space_group": "Immm", "property": "plasma frequency and Fermi velocity", "method": {"name": "r²SCAN", "program": "The DFT code and BoltzTraP2 26.3.1", "known_error": "In our tests on 28 metals, its plasma frequencies missed the measured ones by 13% in the median and were mostly too high, most of all in the magnets Fe and FeSn, at 1.7 and 2.6 times the measured."}, "notes": ["BoltzTraP2 interpolated the bands from 282 irreducible k-points. The sums over the Fermi surface are at 300 K, without spin–orbit coupling. The plasma frequency is Drude's, unscreened. All electrons are taken to have one mean free path λ, which isn't calculated. Correlations that make electrons heavier are left out."], "structure": {"cell": {"a": 4.703, "b": 10.914, "c": 13.554}, "sites": [["La", "2a", 0, 0, 0], ["La", "4i", 0, 0, 0.3175], ["Pd", "4h", 0, 0.2077, 0.5], ["In", "2d", 0.5, 0, 0.5], ["In", "8l", 0, 0.2806, 0.128], ["In", "8l", 0, 0.3691, 0.3414]], "relaxed_in": "r²SCAN", "starting_structure": "a calculated one from the Alexandria database"}, "values": {"plasma_frequency_eV": 3.07, "rms_fermi_velocity_1e5_m_per_s": 4.98, "resistivity_times_mean_free_path_1e-16_ohm_m2": 27.7, "lowest_plasma_frequency_eV": 2.19, "highest_plasma_frequency_eV": 3.57, "resistivity_times_mean_free_path_along_best_axis_1e-16_ohm_m2": 21.1, "resistivity_times_mean_free_path_along_worst_axis_1e-16_ohm_m2": 52.3}, "ground_state": {"method": "r²SCAN", "program": "dft", "energy_above_hull_meV_per_atom": 31, "magnetic_order": "none"}, "notes_on_the_results": {"notes": ["The plasma frequency is 3.57 eV along b, 3.28 along a and 2.19 along c, with a root mean square of 3.07. On their own k-mesh, these sums have 0.36 states per eV and atom at the Fermi level.", "The resistivity times λ is 21.1 × 10⁻¹⁶ Ω m² along b, 24.0 along a and 52.3 along c, with a harmonic mean of 27.7."]}, "run_times": {"this_property": ["r²SCAN single point with band energies, 5 runs (14 atoms, 135 k-points): from 11 s (bands at 54 k-points) to 58 s (bands at 282 k-points) on 16 vCPUs, summing to 3.1 min.", "BoltzTraP2, band interpolation and Boltzmann transport, 3 runs (14 atoms, 6 bands): from 2 s (54 irreducible k-points) to 4 s (282 irreducible k-points) on 4 vCPUs (Intel Xeon), summing to 9 s.", "Together these used 50 vCPU-minutes."]}}